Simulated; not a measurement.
{"formula": "C10H4F2", "space_group": "P2_1/c", "property": "refractive index and optical absorption", "method": {"name": "r²SCAN+rVV10 by independent particles, moved to HSE06's gap, without excitons, local fields, phonons or spin–orbit coupling", "program": "dft", "known_error": "In our tests on three crystals of molecules or rare-gas atoms the refractive index was 6 to 9% too high, partly because their relaxed cells are denser than the measured ones."}, "notes": ["Local fields, which are strong in a molecule or a molecular ion, would lower the index most along its bonds, and can halve the birefringence.", "The onsets rest on HSE06's gap, which is too narrow in such crystals, and leave out excitons, which lower a real edge and so take back much of that error, or reverse it. In our two tests, that gap lay 0.3 and 0.4 eV above the measured edge of absorption.", "The remaining notes are on the crystal's structure and ground state.", "In a crystal of molecules, the gap in r²SCAN+rVV10 was typically 35 to 45% narrower than by G₀W₀ in our tests."], "values": {"refractive_index_at_long_wavelengths": 1.91, "electronic_permittivity": 3.64, "refractive_index_at_589_nm": 2.01, "refractive_index_at_589_nm_by_polarisation": {"at 20° from a": 1.64, "along b": 2.08, "at 25° from c": 2.27}, "birefringence_at_long_wavelengths": 0.529, "birefringence_at_589_nm": 0.633, "abbe_number": 10, "onset_of_direct_absorption_at_1_per_μm_eV": 3.68, "onset_above_band_gap_eV": 0.0, "onset_of_direct_absorption_at_10_per_μm_eV": 3.75, "direct_absorption_at_589_nm_per_μm": 0, "efficiency_of_an_ideal_solar_cell_0.5_μm_thick_by_direct_absorption_percent": 0.6}, "structure": {"cell": {"a": 3.73, "b": 5.765, "c": 16.059, "beta": 95.36}, "sites": [["C", "4e", 0.01, 0.0515, 0.4174], ["C", "4e", 0.1534, 0.2082, 0.476], ["C", "4e", 0.1474, 0.1583, 0.5613], ["C", "4e", 0.2991, 0.1896, 0.124], ["C", "4e", 0.4331, 0.0607, 0.1774], ["H", "4e", 0.2726, 0.133, 0.9554], ["H", "4e", 0.4506, 0.0546, 0.7756], ["F", "4e", 0.0221, 0.1006, 0.336]], "relaxed_in": "r²SCAN+rVV10", "starting_structure": "a measured one from the Crystallography Open Database"}, "ground_state": {"method": "r²SCAN+rVV10", "program": "dft", "energy_above_hull_meV_per_atom": 516, "magnetic_order": "none"}, "notes_on_the_results": {"notes": ["Every transition is moved up by 0.72 eV, which makes the least direct gap 3.68 eV, as in HSE06. That is also its band gap.", "The transition across r²SCAN+rVV10's least direct gap, at Γ, is weak: its Kane energy 2|p|²/m is 0.84 eV, as a mean over polarisations. The first transition at that point whose mean Kane energy is 1 eV or more lies 0.04 eV higher. But absorption is strong just above that gap, so the transition across the least direct gap doesn't describe the edge.", "Some polarisation reaches 1 per μm at 3.68 eV, and at 3.91 eV all of them do, a spread of 0.23 eV. The first polarisation lies along b and the last at 34° from c, 90° apart.", "Up to 11 eV, the mean ε₂, smoothed by 0.1 eV, has 5 peaks, of which the lowest in energy and the most prominent are 9.5 at 4.2 eV, 2.6 at 4.9 eV, 2.1 at 6.1 eV and 4.0 at 8.2 eV.", "The remaining notes are on the crystal's structure and ground state.", "Its volume ends 6% smaller than in the measured structure from which it began. The calculation leaves out thermal and zero-point expansion."]}, "run_times": {"this_property": ["HSE06 single point with band energies (32 atoms, 30 k-points, bands at 7 k-points): 17 s on 16 vCPUs (AMD EPYC).", "r²SCAN+rVV10 single point with independent-particle optics (32 atoms, 48 k-points, 12-point k-mesh for the optics, 140 bands, k·p interpolation between the k-points): 12 s on 16 vCPUs (AMD EPYC).", "r²SCAN+rVV10 single point with independent-particle optics (32 atoms, 48 k-points, 1 k-point for the optics, 47 empty bands): 11 s on 16 vCPUs (AMD EPYC).", "Together these used 11 vCPU-minutes."]}}